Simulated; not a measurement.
{"formula": "Sc2Ni2Sn", "space_group": "P4/mbm", "property": "surface energy and work function", "of": {"face": "(1 1 0)", "terminations": ["Sc, with 2 Sn at 0.81 Å beneath it as cut", "Ni, with Sc2Ni2 at 1.24 Å beneath it as cut"]}, "method": {"name": "r²SCAN on a slab", "program": "dft", "known_error": "In our r²SCAN tests, work functions were 0.2 eV too low on average and up to 0.7 (37 faces of 16 crystals), and five elements' mean surface energies within 21% of measurement; compounds' are untested."}, "notes": ["The slab has no spin, so any moment that Ni would take up at the face is left out.", "The surface stress is rough: in our test on one face of a metal, it went from 0.8 to 1.9 N/m with the mesh and the thickness.", "The cut breaks 17.9 Sc–Ni (2.67 to 2.69 Å), 11.9 Ni–Sn (2.80 Å), 11.9 Sc–Sn (3.12 Å) and 3.0 Sc–Sc (3.39 Å) bonds per nm², for the two new faces together.", "The slab's two sides differ, so its energy and stress are their means, and any pair of numbers is in the order of the terminations.", "The slab is bare and stoichiometric. A learned potential (PET-OMat) chose its cut and starting positions, from which r²SCAN relaxed it, with its middle held. A reconstruction may have been missed, and no other thickness was tried.", "The values leave out spin–orbit coupling."], "caution": "The crystal's structure or ground state is in some doubt; see the notes after the results.", "values": {"mean_surface_energy_J_per_m2": 1.6, "work_function_eV": [3.59, 4.14], "mean_tensile_surface_stress_averaged_over_directions_N_per_m": 1.2, "outer_atoms_move_out_from_slab_middle_A": [{"Sc": -0.25}, {"Ni": -0.14}]}, "structure": {"cell": {"a": 7.08, "c": 3.356}, "sites": [["Sc", "4g", 0.1693, 0.6693, 0], ["Ni", "4h", 0.3762, 0.8762, 0.5], ["Sn", "2b", 0, 0, 0.5]], "relaxed_in": "r²SCAN", "starting_structure": "a measured one from the Crystallography Open Database", "slab": {"atoms": 30, "thickness_A": 15.0, "surface_cell": {"a": 3.36, "b": 10.01, "gamma": 90.0}}}, "ground_state": {"method": "r²SCAN", "program": "dft", "energy_above_hull_meV_per_atom": 12, "magnetic_order": "none"}, "notes_on_the_results": {"notes": ["Another cut of this face gives 1.6 J/m², as the mean of its two sides.", "Another cut of this face gives 1.59 J/m².", "The remaining notes are on the crystal's structure and ground state.", "Learned potentials relaxed some other structures of this formula and put them higher, and DFT didn't calculate them, so one may still be lower."]}, "run_times": {"this_property": ["The learned potential PET-OMat, first guess at the structure, which DFT may not use (10 atoms): 10 s on 4 vCPUs (Intel Xeon).", "The learned potential PET-OMat, screening and relaxations of candidate slabs, 3 runs (at most 112 atoms): from 46 s (1 face) to 2.2 min (10 faces) on 16 vCPUs, summing to 4.1 min.", "r²SCAN relaxation in a fixed cell (50 atoms, 24 k-points, cell with vacuum, 6 steps): 6 s on one H100 GPU.", "r²SCAN relaxation in a fixed cell, 4 runs (cell with vacuum): from 42 s (30 atoms, 44 k-points, 4 steps) to 3.2 min (60 atoms, 22 k-points, 5 steps) on 16 vCPUs (AMD EPYC), summing to 6.2 min.", "r²SCAN single point, 3 runs: from 58 s (10 atoms, 1,360 k-points) to 4.7 min (50 atoms, 48 k-points, cell with vacuum) on 4 vCPUs (Intel Xeon 6975P-C), summing to 7.4 min.", "r²SCAN single point, 6 runs: from 27 s (10 atoms, 1,326 k-points) to 3.1 min (60 atoms, 51 k-points, cell with vacuum) on 16 vCPUs, summing to 8.3 min.", "Together these used 5.5 vCPU-hours and 6 s of an H100.", "These runs were for 5 cuts of its faces together."]}}